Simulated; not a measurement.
{"formula": "AuGaGe", "space_group": "P6_3mc", "property": "relaxed structure and formation energy", "method": {"name": "r²SCAN", "program": "our DFT code", "known_error": "On alloys and other crystals with few anions or none in our tests, it missed measured formation enthalpies by 0.05 eV per atom and volumes by 1.5% on average. Its competing phases and elements may have used any of our builds. Put on one zero, their energies agreed within 0.13 meV per atom in nine of ten, but about one magnetic run in fifty ended in another state."}, "notes": ["A learned potential took the relaxation's first steps, and DFT finished it. No distortion of lower symmetry was looked for, except any that an order of spins or orbitals brings, so the crystal may be unstable against one.", "The values with spin–orbit coupling rest on a further run, with no atom moved. All the others leave it out. In our tests on six compounds, our DFT code and VASP differed by 0.01 eV per atom on average in the coupling's effect on the formation energy.", "The hull is built from a list of measured and predicted phases of these elements, in the same method. Most of those were relaxed by a learned potential and then loosely by DFT, which in a few left the potential's cell as it was.", "In our tests the cohesive energies of 22 transition metals missed by 0.4 eV per atom on average, and a compound carries its elements' errors in proportion.", "The states at the Fermi level are averaged over about 0.1 eV.", "The formation energy is relative to fcc Au, α-Ga and diamond Ge.", "Our list of phases has no other structure of this formula, so none was compared."], "structure": {"cell": {"a": 4.406, "c": 7.471}, "sites": [["Au", "2a", 0, 0, 0], ["Ga", "2b", "1/3", "2/3", 0.0893], ["Ge", "2b", "1/3", "2/3", 0.4214]], "relaxed_in": "r²SCAN", "before_relaxation": {"source": "a calculated one from the Alexandria database", "space_group": "P6_3mc", "cell": {"a": 4.448, "c": 7.704}, "sites": [["Au", "2a", 0, 0, 0], ["Ga", "2b", "1/3", "2/3", 0.0919], ["Ge", "2b", "1/3", "2/3", 0.4189]]}}, "values": {"formation_energy_eV_per_atom": -0.053, "energy_above_hull_meV_per_atom": 93, "cohesive_energy_eV_per_atom": 3.43, "band_gap_eV": 0.0, "states_at_fermi_level_per_eV_per_atom": 0.25, "unenhanced_sommerfeld_coefficient_mJ_per_K2_per_mol_of_atoms": 0.58, "density_g_per_cm3": 8.97, "volume_Å3_per_atom": 20.93, "magnetic_order": "none", "formation_energy_with_spin_orbit_eV_per_atom": -0.064, "band_gap_with_spin_orbit_eV": 0.0, "states_at_fermi_level_with_spin_orbit_per_eV_per_atom": 0.24, "dimensions_of_bonding": 3, "is_polar": true, "nearest_neighbours_Å": {"Ga–Ge": 2.48, "Au–Ge": 2.61}, "neighbours": {"Au": "3 Ge at 2.61 Å and 3 Ga at 2.63 Å", "Ga": "4 Ge (1 at 2.48 and 3 at 2.84 Å) and 3 Au at 2.63 Å", "Ge": "4 Ga (1 at 2.48 and 3 at 2.84 Å) and 3 Au at 2.61 Å"}, "shortest_distances_of_other_pairs_Å": {"Au–Au": 3.74}, "lowest_mixture_of_other_formulas": [{"formula": "AuGa", "space_group": "Pnma", "share_of_atoms": 0.667, "formation_energy_eV_per_atom": -0.219, "structure_is_from": "the Materials Project"}, {"formula": "Ge", "share_of_atoms": 0.333}], "energy_above_that_mixture_meV_per_atom": 93}, "notes_on_the_results": {"notes": ["No lower state came from starting with parallel spins.", "Its electrons could fill whole bands, but these overlap the next by at least 1.46 eV."]}, "run_times": {"relaxation_and_ground_state": ["The learned potential PET-MAD, first guess at the structure, which DFT may not use (6 atoms): 13 s on 4 vCPUs (Intel Xeon).", "Our DFT code, r²SCAN single point, 5 runs (6 atoms): from 4 s (320 k-points, light settings) to 9 s (320 k-points, spin-polarised, light settings) on 4 vCPUs, summing to 35 s.", "Our DFT code, r²SCAN relaxation (6 atoms, 405 k-points, 6 steps): 10 s on 4 vCPUs (AMD EPYC).", "Our DFT code, r²SCAN single point with band energies (6 atoms, 486 k-points, bands at 155 k-points): 16 s on 4 vCPUs (AMD EPYC).", "Our DFT code, r²SCAN single point with density of states (6 atoms, 196 k-points, 1,568-point k-mesh for the density of states): 18 s on 4 vCPUs (AMD EPYC).", "Our DFT code, r²SCAN+SOC single point with density of states (6 atoms, 196 k-points, 1,568-point k-mesh for the density of states): 11 s on 16 vCPUs (AMD EPYC).", "Together these used 9.1 vCPU-minutes."]}}